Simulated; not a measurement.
{"formula": "K4Zn3SnF12", "space_group": "Im-3m", "property": "relaxed structure and formation energy", "method": {"name": "r²SCAN", "program": "dft", "known_error": "On oxides and halides in our tests, it missed measured formation enthalpies by 0.07 eV per atom and volumes by 1% on average. Its competing phases and elements may have used any of our builds. Put on one zero, their energies agreed within 0.13 meV per atom in nine of ten, but about one magnetic run in fifty ended in another state."}, "notes": ["A learned potential took the relaxation's first steps, and DFT finished it. No distortion of lower symmetry was looked for, except any that an order of spins or orbitals brings, so the crystal may be unstable against one.", "The values with spin–orbit coupling rest on a further run, with no atom moved. All the others leave it out.", "The hull is built from a list of measured and predicted phases of these elements, in the same method. Most of those were relaxed by a learned potential and then loosely by DFT, which in a few left the potential's cell as it was.", "A label such as F1 counts that element's sites, in the structure's order.", "The formation energy is relative to bcc K, hcp Zn, grey Sn and F₂ molecules.", "Our list of phases has no other structure of this formula, so none was compared.", "The gap of a halide in r²SCAN is typically 25 to 35% too narrow, by our tests."], "caution": "Some of these results are doubtful; see the notes after them.", "structure": {"cell": {"a": 8.412}, "sites": [["K", "8c", 0.25, 0.25, 0.25], ["Zn", "6b", 0, 0.5, 0.5], ["Sn", "2a", 0, 0, 0], ["F", "12d", 0.25, 0, 0.5], ["F", "12e", 0.27, 0, 0]], "relaxed_in": "r²SCAN", "before_relaxation": {"source": "a calculated one from the Alexandria database", "space_group": "Im-3m", "cell": {"a": 8.564}, "sites": [["K", "8c", 0.25, 0.25, 0.25], ["Zn", "6b", 0, 0.5, 0.5], ["Sn", "2a", 0, 0, 0], ["F", "12d", 0.25, 0, 0.5], ["F", "12e", 0.2687, 0, 0]]}}, "values": {"formation_energy_eV_per_atom": -2.728, "energy_above_hull_meV_per_atom": 77, "cohesive_energy_eV_per_atom": 3.81, "band_gap_eV": 3.6, "density_g_per_cm3": 3.9, "volume_Å3_per_atom": 14.88, "magnetic_order": "none", "formation_energy_with_spin_orbit_eV_per_atom": -2.726, "band_gap_with_spin_orbit_eV": 3.58, "dimensions_of_bonding": 3, "is_polar": false, "nearest_neighbours_Å": {"Zn–F": 1.93, "Sn–F": 2.27, "K–F": 2.97}, "neighbours": {"K": "12 F (6 at 2.97 and 6 at 2.98 Å) [KF₁₂ cuboctahedron]", "Zn": "6 F (2 at 1.93 and 4 at 2.10 Å) [ZnF₆ octahedron]", "Sn": "6 F at 2.27 Å [SnF₆ octahedron]", "F1": "2 Zn at 2.10 Å (180° apart) and 4 K at 2.97 Å", "F2": "1 Zn at 1.93 Å, 1 Sn at 2.27 Å (Zn–F–Sn 180°) and 4 K at 2.98 Å"}, "shortest_distances_of_other_pairs_Å": {"K–Zn": 3.64, "K–Sn": 3.64}, "lowest_mixture_of_other_formulas": [{"formula": "KZnF3", "space_group": "Pm-3m", "share_of_atoms": 0.75, "formation_energy_eV_per_atom": -2.836, "structure_is_from": "the Materials Project"}, {"formula": "KSnF3", "space_group": "P-1", "share_of_atoms": 0.25, "formation_energy_eV_per_atom": -2.711, "structure_is_from": "the Materials Project"}], "energy_above_that_mixture_meV_per_atom": 77}, "notes_on_the_results": {"notes": ["Through its 6 F, Zn shares corners with 4 Zn (Zn–F–Zn 180°) and 2 Sn. Through its 6 F, Sn shares corners with 6 Zn. That count leaves out K.", "No moments survive from a start with parallel spins.", "Whether the band gap is direct is left open, since the calculated cell is nearly 4 copies of a smaller one, whose bands it folds together."]}, "run_times": {"relaxation_and_ground_state": ["The learned potential PET-MAD, first guess at the structure, which DFT may not use (20 atoms): 11 s on 4 vCPUs (AMD EPYC).", "r²SCAN single point, 3 runs (20 atoms): from 9 s (3×3×3 k-mesh) to 19 s (32 k-points, spin-polarised) on 4 vCPUs (Intel Xeon), summing to 39 s.", "r²SCAN relaxation (20 atoms, 32 k-points, 5 steps): 22 s on 4 vCPUs (Intel Xeon).", "r²SCAN single point with band energies, 2 runs (20 atoms, 32 k-points): 12 s (bands at 8 k-points) and 24 s (bands at 21 k-points) on 4 vCPUs (Intel Xeon).", "r²SCAN+SOC single point with band energies (20 atoms, 3×3×3 k-mesh, bands at 9 k-points): 10 s on 16 vCPUs (Intel Xeon).", "Together these used 9.9 vCPU-minutes."]}}